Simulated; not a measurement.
{"material": "amorphous SiO₂/largely crystalline HfO₂ with an oxide layer of 75% Sc and 25% Bi", "family": "dipole layers between amorphous silica and largely crystalline hafnia", "design": {"dopant": "Bi", "codopant": "Sc", "share": 75}, "added_cations_1e14_per_cm2": {"Bi": 1.81, "Sc": 5.44}, "method": "Learned potentials made this structure. NEP89 quenched the two films, and PET-MAD relaxed them, and then, with every mass set to 25 u, melted the middle of the stack at 5000 K, held it at 3200 K for 4.5 ps, cooled it to 1400 K in 9 ps and then to 100 K, and relaxed it. r²SCAN at 500 eV (PAW, Γ point, dipole correction) then relaxed it for up to 12 steps, towards 0.12 eV/Å. Atoms tagged 0 stayed where the potentials put them, and those tagged 2 moved as one body. The undoped stacks' and crystalline oxides' values were calculated beforehand in the DFT code, with the same PAW files. A threshold shift is the vacuum step of a blank, which is the same stack with a layer of HfO₂, less this stack's.", "check_against_measurements": "This method missed its check: for six elements, differences between mean shifts were 0.32 V off, where 0.25 was allowed and predicting no change gives 0.44. That supports a large change's direction, and not its size. The other quantities are unchecked. No measured shift was compared for Bi. Measured with Sc alone, in other stacks: −0.05 V for a whole film of its oxide, with fixed charge taken out (Adachi et al., ECS Transactions 11(4), 157, 2007).", "limits": "There is no silicon channel, gate metal or fixed charge, and the layer was put at the interface by hand. The potentials have no explicit long-range electrostatics. PET-MAD's energies favour large dipoles more than r²SCAN's do, so it probably exaggerates differences between layers. The slab's free faces can set its gap. The melt's height is fixed by an assumed volume for each oxide, which the added thickness mostly repeats.", "note": "This is one small glass. Its step scatters from glass to glass by 0.6 to 1.2 V, depending on the layer, so only the mean of many is a prediction. A state's shares are as the DFT code divides it among the atoms, and another division would give other shares.", "zero_of_the_shifts": "The blank only adds HfO₂ to HfO₂, which should shift nothing, yet its vacuum step lies 0.26 ± 0.05 V from that of the stack with no layer, for an unknown cause. So the zero of these shifts is unsure by about that much, and those from the blank were mostly more negative than the measured ones.", "threshold_shift_of_all_cells_V": {"mean": -0.292, "standard_error": 0.066, "cells": 126, "mean_from_the_stack_with_no_layer": -0.022}, "r2SCAN": {"vacuum_step_hafnia_less_silica_eV": -1.486, "slab_gap_eV": 3.976, "highest_filled_state_shares": {"Si": 0.02, "O": 0.93, "Hf": 0.0, "Sc": 0.02, "Bi": 0.04}, "lowest_empty_state_shares": {"Si": 0.01, "O": 0.31, "Hf": 0.07, "Sc": 0.44, "Bi": 0.17}, "threshold_shift_V": -0.606, "largest_force_left_eV_per_angstrom": 0.358, "dopants": {"Bi": {"effective_coordination_number": 3.59, "oxygen_bond_angstrom": 2.181, "share_of_its_oxygens_on_Si": 0.5, "share_of_its_oxygens_on_Hf": 0.38}, "Sc": {"effective_coordination_number": 4.73, "oxygen_bond_angstrom": 2.068, "share_of_its_oxygens_on_Si": 0.62, "share_of_its_oxygens_on_Hf": 0.42}}, "Si_O_Si_bridges": 39, "oxygens_on_one_Si": 18, "O_O_bonds": 0}, "structure_from_the_learned_potentials": {"cell_angstrom": [10.5, 10.5, 29.0], "elements": "Si O Si Si Si O O O O Si O O Si O O O O O Si O O Si O O Si Si O Si O Si O O O O Si O O Si O Si O O O Si Si O Si Si Si O Si O O O Si O O O O O O O O Si O O O O O Si O O O Hf Hf Hf Hf Hf Hf O Hf O Hf O O O O O Hf Hf O O O O Hf O O O Hf O O O O O Hf O O O O Hf Hf Hf Hf O O O O O O O O Hf O Hf O O O Hf O O O O Hf O O O O Hf O Hf O O Hf O O Sc O Bi O O O Sc O Sc O O Sc Bi Sc O O Sc O O", "tags": "11110110001110111110001100100110001001000111100100111100011001000011011112122121111121212221122221111212121121221211221111211221112211222222122211111111111111111111", "positions_angstrom": [[9.92, 7.491, 12.132], [8.003, 0.277, 14.474], [6.016, 9.289, 11.164], [2.682, 7.883, 9.384], [8.864, 7.868, 6.395], [10.062, 2.622, 12.202], [10.488, 6.005, 12.386], [5.533, 2.681, 6.732], [7.373, 4.471, 6.092], [2.384, 2.802, 8.948], [2.968, 7.887, 13.519], [9.255, 4.013, 10.27], [5.7, 2.852, 14.931], [10.433, 10.126, 8.623], [3.182, 9.437, 9.357], [9.145, 1.41, 9.873], [9.369, 7.727, 10.558], [3.333, 1.691, 9.737], [8.113, 7.542, 9.527], [9.747, 3.645, 5.443], [7.304, 3.575, 8.536], [9.928, 2.061, 5.824], [5.334, 1.902, 16.236], [0.629, 8.646, 12.365], [4.35, 5.27, 8.852], [6.373, 3.944, 7.243], [2.575, 7.442, 10.966], [0.784, 9.171, 7.611], [3.167, 4.187, 8.733], [0.823, 4.887, 16.087], [9.921, 4.715, 15.235], [6.188, 0.344, 5.714], [8.029, 0.079, 7.559], [1.421, 7.861, 8.296], [10.035, 2.627, 10.582], [2.064, 2.247, 7.484], [4.922, 0.519, 8.066], [1.386, 0.914, 14.913], [10.311, 8.581, 6.474], [8.949, 4.845, 6.225], [3.718, 6.763, 8.932], [1.012, 3.599, 17.088], [8.817, 7.964, 13.249], [8.442, 4.62, 9.061], [4.093, 0.283, 9.414], [1.906, 10.106, 6.928], [2.13, 1.106, 6.351], [6.55, 0.304, 13.749], [5.07, 1.144, 6.566], [5.334, 5.141, 7.584], [3.684, 7.333, 12.147], [4.986, 8.202, 11.779], [6.807, 10.009, 12.366], [7.719, 5.973, 9.565], [7.746, 10.481, 5.953], [3.649, 1.097, 5.768], [9.071, 6.394, 5.72], [5.043, 4.968, 10.267], [5.183, 0.033, 10.56], [9.815, 1.931, 7.452], [0.899, 1.515, 5.353], [2.334, 4.077, 11.997], [9.45, 4.824, 7.782], [9.256, 0.728, 8.391], [8.181, 7.773, 7.88], [7.981, 8.925, 5.513], [4.443, 3.781, 14.517], [2.108, 10.344, 13.889], [8.751, 1.072, 5.236], [1.59, 8.782, 13.672], [6.946, 8.545, 10.076], [0.996, 2.769, 9.814], [3.521, 6.172, 18.249], [7.042, 9.092, 23.335], [5.106, 7.42, 18.158], [8.792, 6.508, 22.236], [5.289, 1.256, 22.233], [3.513, 4.742, 19.639], [5.29, 6.506, 22.237], [9.421, 5.385, 17.914], [7.043, 5.0, 19.623], [7.044, 0.951, 18.226], [8.72, 2.071, 18.421], [4.908, 6.67, 16.034], [1.788, 10.387, 23.704], [8.799, 0.825, 20.136], [0.045, 5.099, 21.757], [1.618, 6.239, 20.002], [0.041, 9.095, 23.336], [1.79, 6.506, 22.24], [0.037, 10.349, 21.752], [1.899, 0.966, 19.972], [1.123, 6.222, 16.981], [3.538, 10.344, 21.749], [0.041, 3.843, 23.338], [7.041, 2.369, 21.946], [1.788, 2.693, 23.761], [0.903, 2.352, 14.361], [8.852, 7.352, 18.12], [1.811, 8.948, 19.906], [8.803, 6.25, 20.129], [8.792, 7.944, 23.763], [3.845, 0.85, 18.149], [5.29, 10.385, 23.706], [6.954, 10.119, 19.725], [0.041, 7.625, 21.946], [1.667, 3.667, 19.656], [0.048, 1.081, 18.247], [8.788, 10.385, 23.71], [3.512, 10.047, 19.668], [8.792, 1.257, 22.235], [3.541, 9.092, 23.334], [0.051, 10.059, 19.598], [1.79, 7.946, 23.764], [5.3, 1.017, 20.142], [8.94, 3.546, 19.805], [7.042, 10.342, 21.75], [3.54, 7.619, 21.948], [5.308, 8.92, 19.621], [5.369, 10.012, 14.583], [3.36, 8.774, 17.836], [5.39, 2.316, 18.428], [0.04, 2.377, 21.943], [1.967, 2.158, 18.108], [10.393, 0.305, 15.235], [7.041, 7.619, 21.946], [8.787, 5.135, 23.707], [1.857, 7.484, 18.337], [8.491, 8.906, 19.4], [6.94, 6.45, 18.093], [5.29, 2.693, 23.76], [3.536, 5.092, 21.754], [10.479, 4.83, 19.647], [5.323, 6.242, 20.064], [7.038, 5.093, 21.752], [3.539, 2.37, 21.946], [5.288, 5.134, 23.71], [3.539, 3.841, 23.337], [8.792, 2.694, 23.763], [1.788, 1.258, 22.232], [3.653, 3.372, 18.09], [5.291, 7.944, 23.76], [7.04, 3.841, 23.335], [1.79, 5.136, 23.716], [0.778, 8.301, 14.959], [9.43, 8.978, 14.84], [4.244, 5.924, 12.785], [6.358, 7.993, 15.166], [0.079, 8.492, 18.16], [6.021, 1.841, 13.651], [8.381, 7.946, 16.258], [8.291, 4.39, 16.37], [2.36, 1.008, 16.218], [9.375, 1.91, 14.581], [6.982, 3.824, 15.048], [8.936, 2.495, 16.461], [0.731, 4.266, 13.056], [4.332, 3.836, 11.91], [3.735, 5.598, 14.765], [5.355, 3.747, 19.891], [5.801, 9.009, 16.948], [4.31, 10.493, 16.338], [1.883, 4.984, 14.842], [7.084, 3.596, 18.042]]}, "structure_after_r2SCAN": {"cell_angstrom": [10.5, 10.5, 29.0], "elements": "Si O Si Si Si O O O O Si O O Si O O O O O Si O O Si O O Si Si O Si O Si O O O O Si O O Si O Si O O O Si Si O Si Si Si O Si O O O Si O O O O O O O O Si O O O O O Si O O O Hf Hf Hf Hf Hf Hf O Hf O Hf O O O O O Hf Hf O O O O Hf O O O Hf O O O O O Hf O O O O Hf Hf Hf Hf O O O O O O O O Hf O Hf O O O Hf O O O O Hf O O O O Hf O Hf O O Hf O O Sc O Bi O O O Sc O Sc O O Sc Bi Sc O O Sc O O", "tags": "11110110001110111110001100100110001001000111100100111100011001000011011112122121111121212221122221111212121121221211221111211221112211222222122211111111111111111111", "positions_angstrom": [[10.005, 7.472, 12.017], [8.223, 0.14, 14.215], [6.068, 9.265, 11.074], [2.69, 7.891, 9.37], [8.864, 7.868, 6.395], [10.041, 2.585, 12.167], [10.656, 6.028, 12.233], [5.533, 2.681, 6.732], [7.373, 4.471, 6.092], [2.384, 2.802, 8.948], [3.128, 7.828, 13.462], [9.261, 4.003, 10.268], [5.76, 2.825, 14.604], [10.433, 10.126, 8.623], [3.153, 9.455, 9.321], [9.13, 1.401, 9.871], [9.455, 7.755, 10.464], [3.338, 1.697, 9.744], [8.148, 7.53, 9.498], [9.747, 3.645, 5.443], [7.304, 3.575, 8.536], [9.928, 2.061, 5.824], [5.518, 1.848, 15.882], [0.64, 8.679, 12.457], [4.35, 5.27, 8.852], [6.373, 3.944, 7.243], [2.65, 7.487, 10.971], [0.784, 9.171, 7.611], [3.167, 4.187, 8.733], [0.81, 4.912, 15.999], [10.085, 4.776, 14.925], [6.188, 0.344, 5.714], [8.029, 0.079, 7.559], [1.421, 7.861, 8.296], [10.034, 2.616, 10.544], [2.064, 2.247, 7.484], [4.922, 0.519, 8.066], [1.619, 0.947, 14.644], [10.311, 8.581, 6.474], [8.949, 4.845, 6.225], [3.718, 6.763, 8.932], [0.869, 3.665, 17.078], [8.847, 7.834, 13.092], [8.449, 4.613, 9.059], [4.082, 0.28, 9.404], [1.906, 10.106, 6.928], [2.13, 1.106, 6.351], [6.78, 0.313, 13.498], [5.07, 1.144, 6.566], [5.334, 5.141, 7.584], [3.816, 7.261, 12.095], [5.135, 8.138, 11.774], [7.027, 10.033, 12.106], [7.756, 5.966, 9.595], [7.746, 10.481, 5.953], [3.649, 1.097, 5.768], [9.071, 6.394, 5.72], [5.092, 4.979, 10.232], [5.144, -0.013, 10.563], [9.815, 1.931, 7.452], [0.899, 1.515, 5.353], [2.36, 4.11, 11.884], [9.45, 4.824, 7.782], [9.256, 0.728, 8.391], [8.181, 7.773, 7.88], [7.981, 8.925, 5.513], [4.327, 3.446, 14.119], [2.393, 10.292, 13.74], [8.751, 1.072, 5.236], [1.795, 8.745, 13.635], [6.954, 8.523, 9.966], [0.993, 2.755, 9.802], [3.624, 6.165, 17.689], [7.296, 9.042, 22.868], [5.294, 7.397, 17.732], [9.046, 6.458, 21.769], [5.544, 1.206, 21.767], [3.793, 4.771, 19.184], [5.544, 6.456, 21.77], [9.096, 5.174, 17.531], [7.399, 4.991, 19.083], [7.296, 0.931, 17.776], [8.956, 2.075, 17.904], [5.226, 6.616, 15.689], [2.043, 10.337, 23.238], [9.026, 0.806, 19.655], [0.299, 5.05, 21.29], [1.904, 6.221, 19.596], [0.295, 9.045, 22.869], [2.044, 6.456, 21.774], [0.291, 10.299, 21.285], [2.121, 0.937, 19.538], [0.721, 6.173, 17.122], [3.793, 10.294, 21.283], [0.295, 3.793, 22.871], [7.296, 2.319, 21.479], [2.042, 2.643, 23.294], [1.144, 2.388, 14.113], [9.189, 7.285, 17.668], [2.04, 8.927, 19.51], [9.178, 6.237, 19.657], [9.046, 7.894, 23.296], [4.061, 0.846, 17.776], [5.544, 10.335, 23.24], [7.211, 10.072, 19.251], [0.296, 7.575, 21.479], [1.976, 3.639, 19.346], [0.264, 1.078, 17.793], [9.043, 10.336, 23.244], [3.776, 10.012, 19.243], [9.046, 1.207, 21.768], [3.795, 9.042, 22.867], [0.222, 10.061, 19.149], [2.045, 7.896, 23.297], [5.562, 0.974, 19.696], [9.212, 3.49, 19.353], [7.297, 10.292, 21.283], [3.794, 7.569, 21.482], [5.532, 8.9, 19.19], [5.525, 10.086, 14.23], [3.558, 8.802, 17.411], [5.612, 2.29, 18.023], [0.294, 2.327, 21.476], [2.19, 2.143, 17.84], [10.642, 0.272, 14.846], [7.296, 7.569, 21.48], [9.042, 5.085, 23.24], [2.048, 7.552, 18.014], [8.752, 8.862, 18.948], [7.166, 6.638, 17.8], [5.545, 2.643, 23.293], [3.791, 5.042, 21.287], [10.762, 4.774, 19.081], [5.459, 6.204, 19.574], [7.292, 5.043, 21.285], [3.794, 2.32, 21.48], [5.543, 5.084, 23.243], [3.793, 3.791, 22.87], [9.046, 2.644, 23.296], [2.042, 1.208, 21.765], [3.851, 3.372, 17.637], [5.545, 7.894, 23.294], [7.295, 3.791, 22.868], [2.045, 5.086, 23.25], [1.038, 8.262, 14.956], [9.676, 8.955, 14.538], [4.325, 5.82, 12.687], [6.596, 7.998, 14.77], [0.322, 8.607, 17.707], [6.448, 1.912, 13.384], [8.575, 7.93, 15.878], [8.302, 4.349, 15.872], [2.537, 1.08, 15.958], [9.573, 1.772, 14.095], [6.678, 4.136, 14.803], [8.972, 2.474, 15.87], [0.853, 4.335, 13.039], [4.332, 3.691, 11.743], [4.014, 5.39, 14.675], [5.618, 3.755, 19.417], [5.976, 9.018, 16.537], [4.457, 10.427, 15.984], [2.067, 5.091, 14.978], [7.264, 3.526, 17.576]]}, "run_times": ["melt and quench of 2 cells with the learned potential PET-MAD, 64 runs (164 atoms): 3,296 to 5,388 s each on 4 vCPUs (AMD EPYC).", "r²SCAN relaxation, 126 runs (164 atoms): 92 to 1,962 s each on 16 vCPUs (AMD EPYC, Intel Xeon).", "HSE06 single point, 4 runs (164 atoms): 405 to 858 s each on 16 vCPUs (AMD EPYC, Intel Xeon)."]}